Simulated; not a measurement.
{"material": "amorphous SiO₂/largely crystalline HfO₂ with an oxide layer of 50% Lu and 50% Ti", "family": "dipole layers between amorphous silica and largely crystalline hafnia", "design": {"dopant": "Lu", "codopant": "Ti", "share": 50}, "added_cations_1e14_per_cm2": {"Lu": 3.63, "Ti": 3.63}, "method": "Learned potentials made this structure. NEP89 quenched the two films, and PET-MAD relaxed them, and then, with every mass set to 25 u, melted the middle of the stack at 5000 K, held it at 3200 K for 4.5 ps, cooled it to 1400 K in 9 ps and then to 100 K, and relaxed it. r²SCAN at 500 eV (PAW, Γ point, dipole correction) then relaxed it for up to 12 steps, towards 0.12 eV/Å. Atoms tagged 0 stayed where the potentials put them, and those tagged 2 moved as one body. The undoped stacks' and crystalline oxides' values were calculated beforehand in the DFT code, with the same PAW files. A threshold shift is the vacuum step of a blank, which is the same stack with a layer of HfO₂, less this stack's.", "check_against_measurements": "This method missed its check: for six elements, differences between mean shifts were 0.32 V off, where 0.25 was allowed and predicting no change gives 0.44. That supports a large change's direction, and not its size. The other quantities are unchecked. No measured shift was compared for Lu. Measured with Ti alone, in other stacks: about +0.25 V for 1 nm of its oxide (Maeng et al., Applied Physics Letters 96, 082905, 2010).", "limits": "There is no silicon channel, gate metal or fixed charge, and the layer was put at the interface by hand. The potentials have no explicit long-range electrostatics. PET-MAD's energies favour large dipoles more than r²SCAN's do, so it probably exaggerates differences between layers. The slab's free faces can set its gap. The melt's height is fixed by an assumed volume for each oxide, which the added thickness mostly repeats.", "note": "This is one small glass. Its step scatters from glass to glass by 0.6 to 1.2 V, depending on the layer, so only the mean of many is a prediction. A state's shares are as the DFT code divides it among the atoms, and another division would give other shares.", "zero_of_the_shifts": "The blank only adds HfO₂ to HfO₂, which should shift nothing, yet its vacuum step lies 0.26 ± 0.05 V from that of the stack with no layer, for an unknown cause. So the zero of these shifts is unsure by about that much, and those from the blank were mostly more negative than the measured ones. This layer's mean shift is negative from the blank and positive from the stack with no layer, so the calculation doesn't show which way it moves a threshold.", "threshold_shift_of_all_cells_V": {"mean": -0.128, "standard_error": 0.069, "cells": 127, "mean_from_the_stack_with_no_layer": 0.135}, "r2SCAN": {"vacuum_step_hafnia_less_silica_eV": -0.945, "slab_gap_eV": 3.429, "highest_filled_state_shares": {"O": 0.93, "Si": 0.02, "Hf": 0.01, "Ti": 0.01, "Lu": 0.03}, "lowest_empty_state_shares": {"O": 0.22, "Si": 0.0, "Hf": 0.04, "Ti": 0.74, "Lu": 0.01}, "threshold_shift_V": -0.483, "largest_force_left_eV_per_angstrom": 0.083, "dopants": {"Lu": {"effective_coordination_number": 5.9, "oxygen_bond_angstrom": 2.218, "share_of_its_oxygens_on_Si": 0.42, "share_of_its_oxygens_on_Hf": 0.67}, "Ti": {"effective_coordination_number": 4.36, "oxygen_bond_angstrom": 1.886, "share_of_its_oxygens_on_Si": 0.24, "share_of_its_oxygens_on_Hf": 0.71}}, "Si_O_Si_bridges": 40, "oxygens_on_one_Si": 16, "O_O_bonds": 0}, "structure_from_the_learned_potentials": {"cell_angstrom": [10.5, 10.5, 29.0], "elements": "O Si Si Si O O O Si O O O Si Si O Si O Si Si Si O Si O O Si O O O Si Si O O O O O Si O O Si O O Si O O O O Si O O Si O O O O Si O Si O O O Si Si O O Si O O O O O O O O O O O O O O O Hf O O O Hf O O O Hf O O Hf O Hf O O O O Hf O O O Hf O O Hf O O Hf Hf Hf O O O Hf O Hf O O O O O Hf Hf Hf Hf O O O Hf Hf O O Hf O O O Hf Hf Hf O Hf O O O Ti O O Ti O Lu O O Ti Lu Lu O O O Lu O O O O O Ti O", "tags": "0011110000011011100100011010011000111010011111001101010011111000110111101221211111121212122121112112222112212112212122121212211112221222112122211111111111111111111111", "positions_angstrom": [[3.377, 3.662, 5.896], [4.443, 4.417, 6.88], [7.127, 6.586, 9.054], [8.869, 1.945, 13.605], [8.886, 2.86, 12.246], [2.647, 8.703, 11.937], [4.053, 10.207, 8.344], [3.452, 9.07, 7.342], [10.32, 10.194, 5.709], [0.429, 7.787, 6.993], [9.6, 4.135, 7.207], [3.698, 2.582, 16.528], [5.134, 0.231, 9.448], [0.727, 4.237, 5.252], [5.044, 7.138, 13.912], [5.309, 1.854, 9.315], [2.355, 7.337, 11.15], [1.226, 7.245, 8.341], [0.24, 4.218, 8.326], [3.661, 6.524, 10.599], [5.361, 7.169, 6.824], [0.87, 9.965, 8.164], [9.397, 2.346, 5.219], [8.701, 9.444, 12.95], [0.68, 1.17, 10.125], [4.699, 8.564, 6.437], [9.136, 10.248, 9.39], [9.644, 3.925, 5.62], [10.428, 0.563, 8.839], [5.169, 1.101, 13.564], [8.248, 7.735, 9.507], [4.219, 6.012, 6.757], [7.773, 5.666, 7.852], [6.551, 6.678, 5.832], [1.701, 1.894, 11.217], [4.788, 4.093, 10.884], [10.055, 3.723, 9.698], [0.819, 9.331, 6.664], [5.092, 5.999, 12.723], [2.749, 7.837, 8.179], [1.814, 3.294, 6.099], [7.898, 9.206, 11.506], [2.164, 0.994, 12.487], [5.193, 2.379, 15.913], [5.082, 8.601, 13.242], [6.039, 1.365, 14.883], [6.019, 4.172, 6.487], [0.948, 5.666, 8.437], [7.9, 9.378, 9.913], [6.574, 9.966, 9.234], [9.992, 1.498, 7.586], [9.449, 5.227, 11.682], [1.41, 1.772, 5.688], [4.29, 3.062, 9.735], [2.364, 9.515, 6.213], [7.235, 5.285, 6.342], [7.117, 9.378, 17.967], [2.938, 2.38, 10.277], [1.103, 7.653, 9.943], [9.937, 3.752, 11.378], [4.986, 5.678, 11.154], [4.112, 3.984, 8.404], [5.928, 7.349, 8.352], [10.37, 1.303, 6.005], [7.783, 9.059, 14.159], [0.918, 3.206, 11.788], [1.483, 3.366, 7.697], [9.936, 8.377, 12.782], [4.606, 10.392, 10.888], [6.435, 5.992, 10.392], [6.165, 0.03, 15.789], [8.346, 4.826, 5.226], [0.034, 6.864, 18.161], [3.422, 5.353, 21.964], [10.42, 0.102, 21.961], [8.708, 1.773, 20.074], [6.92, 7.88, 21.774], [1.682, 9.214, 19.963], [1.877, 3.945, 19.651], [3.411, 8.044, 19.661], [6.891, 6.871, 17.934], [1.673, 1.458, 19.992], [2.846, 9.917, 14.485], [10.421, 3.879, 23.35], [1.234, 0.331, 16.473], [8.67, 2.585, 23.721], [10.01, 4.594, 19.004], [1.671, 1.215, 22.243], [3.255, 6.642, 17.925], [5.17, 7.837, 23.729], [3.422, 3.877, 23.346], [5.132, 6.706, 20.067], [5.173, 1.214, 22.244], [5.062, 3.968, 19.855], [1.707, 6.67, 20.131], [10.425, 9.614, 18.209], [3.42, 2.626, 21.76], [8.561, 0.308, 18.354], [5.095, 1.453, 20.107], [1.675, 5.025, 23.78], [3.421, 0.099, 21.958], [8.671, 6.471, 22.261], [1.67, 2.585, 23.714], [10.16, 1.977, 17.904], [1.47, 5.459, 18.374], [8.671, 10.282, 23.778], [10.422, 5.355, 21.968], [6.91, 8.13, 19.615], [10.42, 9.134, 23.356], [4.031, 10.205, 12.74], [5.118, 9.184, 19.651], [5.171, 2.584, 23.716], [10.414, 2.63, 21.762], [8.679, 5.845, 17.926], [5.172, 5.024, 23.779], [10.361, 8.159, 19.721], [10.412, 7.882, 21.775], [8.668, 7.838, 23.736], [6.892, 1.461, 18.182], [6.92, 2.628, 21.761], [4.981, 8.493, 16.612], [8.67, 1.218, 22.246], [6.775, 2.765, 19.662], [5.173, 6.466, 22.257], [6.922, 3.877, 23.349], [2.6, 2.253, 15.403], [3.437, 1.469, 17.835], [0.266, 9.834, 14.517], [1.711, 0.114, 18.404], [3.421, 9.133, 23.353], [6.923, 5.353, 21.966], [1.672, 10.28, 23.774], [0.028, 2.866, 19.695], [5.17, 10.28, 23.775], [1.668, 7.838, 23.728], [8.673, 5.026, 23.781], [7.038, 8.526, 15.909], [3.542, 2.749, 19.591], [6.921, 9.132, 23.355], [1.084, 4.273, 16.758], [1.671, 6.468, 22.258], [6.922, 0.1, 21.961], [3.419, 7.878, 21.772], [8.634, 6.796, 20.01], [10.194, 9.234, 16.212], [8.631, 9.378, 19.926], [10.118, 2.303, 14.658], [3.275, 7.89, 16.421], [8.944, 7.778, 16.395], [1.506, 8.165, 13.817], [9.099, 0.496, 12.936], [7.474, 2.039, 14.446], [1.606, 0.726, 14.732], [9.887, 7.087, 11.219], [5.213, 10.42, 17.827], [3.778, 3.876, 17.544], [3.127, 9.305, 17.933], [8.886, 10.46, 16.397], [5.314, 5.416, 18.332], [3.55, 7.078, 14.705], [1.444, 8.036, 16.037], [6.228, 6.902, 14.968], [8.934, 4.44, 16.447], [7.276, 4.406, 18.64], [10.198, 3.225, 16.352], [1.363, 6.571, 12.167]]}, "structure_after_r2SCAN": {"cell_angstrom": [10.5, 10.5, 29.0], "elements": "O Si Si Si O O O Si O O O Si Si O Si O Si Si Si O Si O O Si O O O Si Si O O O O O Si O O Si O O Si O O O O Si O O Si O O O O Si O Si O O O Si Si O O Si O O O O O O O O O O O O O O O Hf O O O Hf O O O Hf O O Hf O Hf O O O O Hf O O O Hf O O Hf O O Hf Hf Hf O O O Hf O Hf O O O O O Hf Hf Hf Hf O O O Hf Hf O O Hf O O O Hf Hf Hf O Hf O O O Ti O O Ti O Lu O O Ti Lu Lu O O O Lu O O O O O Ti O", "tags": "0011110000011011100100011010011000111010011111001101010011111000110111101221211111121212122121112112222112212112212122121212211112221222112122211111111111111111111111", "positions_angstrom": [[3.377, 3.662, 5.896], [4.443, 4.417, 6.88], [7.121, 6.576, 9.044], [8.846, 1.954, 13.495], [8.85, 2.872, 12.147], [2.621, 8.731, 11.886], [4.053, 10.207, 8.344], [3.452, 9.07, 7.342], [10.32, 10.194, 5.709], [0.429, 7.787, 6.993], [9.6, 4.135, 7.207], [3.671, 2.694, 16.361], [5.15, 0.236, 9.421], [0.727, 4.237, 5.252], [5.026, 7.165, 13.859], [5.312, 1.86, 9.305], [2.344, 7.347, 11.128], [1.226, 7.245, 8.341], [0.24, 4.218, 8.326], [3.654, 6.528, 10.592], [5.361, 7.169, 6.824], [0.87, 9.965, 8.164], [9.397, 2.346, 5.219], [8.677, 9.456, 12.892], [0.668, 1.18, 10.12], [4.699, 8.564, 6.437], [9.142, 10.239, 9.371], [9.644, 3.925, 5.62], [10.428, 0.563, 8.839], [5.153, 1.151, 13.449], [8.252, 7.733, 9.431], [4.219, 6.012, 6.757], [7.773, 5.666, 7.852], [6.551, 6.678, 5.832], [1.691, 1.928, 11.184], [4.784, 4.089, 10.881], [10.034, 3.722, 9.675], [0.819, 9.331, 6.664], [5.087, 5.996, 12.707], [2.749, 7.837, 8.179], [1.814, 3.294, 6.099], [7.931, 9.127, 11.437], [2.167, 1.025, 12.44], [5.168, 2.468, 15.764], [5.074, 8.618, 13.171], [6.015, 1.429, 14.77], [6.019, 4.172, 6.487], [0.948, 5.666, 8.437], [7.903, 9.36, 9.852], [6.587, 9.975, 9.184], [9.992, 1.498, 7.586], [9.435, 5.252, 11.636], [1.41, 1.772, 5.688], [4.292, 3.063, 9.728], [2.364, 9.515, 6.213], [7.235, 5.285, 6.342], [7.097, 9.487, 17.838], [2.92, 2.404, 10.239], [1.089, 7.672, 9.928], [9.924, 3.777, 11.34], [4.978, 5.673, 11.143], [4.112, 3.984, 8.404], [5.928, 7.349, 8.352], [10.37, 1.303, 6.005], [7.697, 9.14, 14.064], [0.905, 3.236, 11.757], [1.483, 3.366, 7.697], [9.894, 8.357, 12.812], [4.642, 10.386, 10.859], [6.428, 5.99, 10.379], [6.116, 0.106, 15.689], [8.346, 4.826, 5.226], [-0.009, 6.958, 17.986], [3.374, 5.447, 21.788], [10.373, 0.196, 21.785], [8.67, 1.873, 19.905], [6.873, 7.974, 21.598], [1.646, 9.31, 19.811], [1.842, 4.038, 19.446], [3.382, 8.148, 19.504], [6.883, 6.979, 17.757], [1.628, 1.559, 19.836], [2.836, 9.955, 14.429], [10.374, 3.973, 23.174], [1.198, 0.446, 16.341], [8.622, 2.679, 23.546], [9.985, 4.702, 18.853], [1.623, 1.31, 22.068], [3.216, 6.751, 17.789], [5.123, 7.932, 23.554], [3.374, 3.972, 23.171], [5.102, 6.795, 19.895], [5.125, 1.309, 22.068], [5.028, 4.073, 19.665], [1.658, 6.765, 19.958], [10.386, 9.721, 18.074], [3.372, 2.721, 21.585], [8.534, 0.412, 18.216], [5.054, 1.547, 19.914], [1.627, 5.12, 23.605], [3.373, 0.194, 21.782], [8.623, 6.565, 22.085], [1.623, 2.679, 23.539], [10.136, 2.091, 17.743], [1.439, 5.573, 18.194], [8.624, 10.376, 23.602], [10.374, 5.449, 21.793], [6.883, 8.217, 19.459], [10.372, 9.229, 23.181], [4.023, 10.222, 12.693], [5.089, 9.272, 19.514], [5.124, 2.678, 23.54], [10.366, 2.724, 21.587], [8.649, 5.912, 17.756], [5.124, 5.118, 23.604], [10.328, 8.243, 19.553], [10.364, 7.976, 21.599], [8.621, 7.933, 23.56], [6.867, 1.569, 18.02], [6.872, 2.722, 21.586], [4.956, 8.566, 16.531], [8.623, 1.312, 22.071], [6.739, 2.868, 19.486], [5.126, 6.561, 22.082], [6.875, 3.971, 23.173], [2.57, 2.362, 15.241], [3.396, 1.599, 17.669], [0.256, 9.938, 14.383], [1.671, 0.213, 18.262], [3.374, 9.228, 23.177], [6.876, 5.448, 21.79], [1.625, 10.374, 23.599], [-0.0, 2.972, 19.527], [5.122, 10.374, 23.6], [1.621, 7.933, 23.552], [8.625, 5.12, 23.606], [6.997, 8.602, 15.829], [3.508, 2.862, 19.423], [6.874, 9.227, 23.18], [1.057, 4.392, 16.573], [1.624, 6.562, 22.082], [6.874, 0.194, 21.785], [3.371, 7.972, 21.597], [8.592, 6.874, 19.842], [10.159, 9.348, 16.078], [8.601, 9.468, 19.787], [10.114, 2.325, 14.51], [3.252, 8.011, 16.301], [8.927, 7.903, 16.236], [1.468, 8.203, 13.76], [9.064, 0.511, 12.797], [7.462, 2.069, 14.334], [1.599, 0.806, 14.607], [9.847, 7.124, 11.195], [5.18, 10.547, 17.722], [3.75, 4.009, 17.339], [3.1, 9.426, 17.797], [8.864, 10.584, 16.253], [5.277, 5.528, 18.134], [3.525, 7.13, 14.626], [1.407, 8.136, 15.948], [6.205, 6.941, 14.922], [8.916, 4.523, 16.264], [7.244, 4.499, 18.455], [10.188, 3.32, 16.189], [1.343, 6.597, 12.143]]}, "run_times": ["melt and quench of 2 cells with the learned potential PET-MAD, 64 runs (166 atoms): 2,174 to 5,168 s each on 4 vCPUs (AMD EPYC, Intel Xeon).", "r²SCAN relaxation, 128 runs (166 atoms): 127 to 1,199 s each on 16 vCPUs (AMD EPYC, Intel Xeon).", "HSE06 single point, 3 runs (166 atoms): 508 to 997 s each on 16 vCPUs (AMD EPYC, Intel Xeon)."]}